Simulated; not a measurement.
{"formula": "Ag2Zn3Al7", "space_group": "P2/m", "property": "relaxed structure and formation energy", "method": {"name": "r²SCAN", "program": "dft", "known_error": "On alloys and other crystals with few anions or none in our tests, it missed measured formation enthalpies by 0.05 eV per atom and volumes by 1.5% on average. Its competing phases and elements may have used any of our builds. Put on one zero, their energies agreed within 0.13 meV per atom in nine of ten, but about one magnetic run in fifty ended in another state."}, "notes": ["A learned potential took the relaxation's first steps, and DFT finished it. No distortion of lower symmetry was looked for, except any that an order of spins or orbitals brings, so the crystal may be unstable against one.", "The hull is built from a list of measured and predicted phases of these elements, in the same method. Most of those were relaxed by a learned potential and then loosely by DFT, which in a few left the potential's cell as it was.", "In our tests the cohesive energies of 22 transition metals missed by 0.4 eV per atom on average, and a compound carries its elements' errors in proportion.", "The states at the Fermi level are averaged over about 0.1 eV.", "A label such as Zn1 counts that element's sites, in the structure's order.", "The formation energy is relative to fcc Ag, hcp Zn and fcc Al.", "Our list of phases has no other structure of this formula, so none was compared."], "values": {"formation_energy_eV_per_atom": 0.088, "energy_above_hull_meV_per_atom": 110, "cohesive_energy_eV_per_atom": 2.85, "band_gap_eV": 0.0, "states_at_fermi_level_per_eV_per_atom": 0.31, "unenhanced_sommerfeld_coefficient_mJ_per_K2_per_mol_of_atoms": 0.74, "density_g_per_cm3": 4.99, "volume_Å3_per_atom": 16.66, "magnetic_order": "none", "dimensions_of_bonding": 3, "is_polar": false, "nearest_neighbours_Å": {"Ag–Zn": 2.68, "Ag–Al": 2.7, "Zn–Al": 2.72}, "neighbours": {"Ag": "2 Zn at 2.68 Å, 5 Al (3 at 2.70, 1 at 2.71 and 1 at 2.75 Å) and 2 Ag at 2.85 Å", "Zn1": "10 Al (8 at 2.76 and 2 at 2.81 Å) and 2 Zn at 2.85 Å [cuboctahedron]", "Zn2": "2 Ag at 2.68 Å, 6 Al (2 at 2.72, 2 at 2.89 and 2 at 2.93 Å) and 4 Zn (1 at 2.75, 1 at 2.76 and 2 at 2.85 Å) [anticuboctahedron]", "Al1": "4 Zn at 2.76 Å and 8 Al (2 at 2.77, 2 at 2.85 and 4 at 2.86 Å) [cuboctahedron]", "Al2": "2 Ag at 2.70 and 2.75 Å, 6 Zn (2 at 2.72, 2 at 2.89 and 2 at 2.93 Å) and 2 Al at 2.85 Å", "Al3": "1 Ag at 2.71 Å, 8 Al at 2.71 to 2.86 Å and 1 Zn at 2.81 Å", "Al4": "2 Ag at 2.70 Å, 7 Al at 2.71 to 2.85 Å and 2 Zn at 2.76 Å"}, "lowest_mixture_of_other_formulas": [{"formula": "Al", "share_of_atoms": 0.542}, {"formula": "AgZn2", "space_group": "Fd-3m", "share_of_atoms": 0.375, "formation_energy_eV_per_atom": -0.048, "structure_is_by_analogy": true}, {"formula": "AgAl", "space_group": "Pmmn", "share_of_atoms": 0.083, "formation_energy_eV_per_atom": -0.043, "structure_is_from": "Alexandria"}], "energy_above_that_mixture_meV_per_atom": 110}, "structure": {"cell": {"a": 4.733, "b": 2.854, "c": 14.801, "beta": 91.58}, "sites": [["Ag", "2m", 0.2789, 0, 0.7009], ["Zn", "1a", 0, 0, 0], ["Zn", "2n", 0.2534, 0.5, 0.5475], ["Al", "1e", 0.5, 0.5, 0], ["Al", "2m", 0.2355, 0, 0.3908], ["Al", "2m", 0.3425, 0, 0.1584], ["Al", "2n", 0.1454, 0.5, 0.8482]], "relaxed_in": "r²SCAN", "before_relaxation": {"source": "a calculated one from the Alexandria database", "space_group": "P2/m", "cell": {"a": 4.759, "b": 2.902, "c": 15.004, "beta": 92.83}, "sites": [["Ag", "2m", 0.2884, 0, 0.7002], ["Zn", "1a", 0, 0, 0], ["Zn", "2n", 0.2567, 0.5, 0.5456], ["Al", "1e", 0.5, 0.5, 0], ["Al", "2m", 0.2288, 0, 0.3881], ["Al", "2m", 0.3463, 0, 0.1562], ["Al", "2n", 0.1375, 0.5, 0.8439]]}}, "notes_on_the_results": {"notes": ["No lower state came from starting with parallel spins."]}, "run_times": {"relaxation_and_ground_state": ["The learned potential PET-MAD, first guess at the structure, which DFT may not use (12 atoms): 11 s on 4 vCPUs (Intel Xeon).", "r²SCAN single point, 2 runs (12 atoms): 12 s (48 k-points, spin-polarised) and 14 s (168 k-points, light settings) on 4 vCPUs.", "r²SCAN single point, 3 runs (12 atoms): from 6 s (168 k-points, spin-polarised, light settings) to 7 s (486 k-points) on 16 vCPUs (AMD EPYC), summing to 19 s.", "r²SCAN relaxation (12 atoms, 196 k-points, 6 steps): 11 s on 16 vCPUs (AMD EPYC).", "r²SCAN single point with band energies (12 atoms, 224 k-points, bands at 315 k-points): 10 s on 16 vCPUs (AMD EPYC).", "Together these used 13 vCPU-minutes."]}}